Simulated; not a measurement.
{"formula": "Rb2Pd3Se4", "space_group": "Fddd", "property": "orbital make-up of the electronic states", "method": {"name": "r²SCAN+rVV10, with Löwdin's projections of the states", "program": "our DFT code", "known_error": "In our tests on 61 crystals, our DFT code and VASP agreed within 0.05 eV on a centre and 1 point on a share nine times in ten, but another choice of orbitals often changes a share by 10 to 60% of itself, and typically moves a centre by 0.1 eV, or by 0.3 for an early metal's d and 0.7 for a metal's p."}, "notes": ["Our DFT code projects the states on free atoms' orbitals, made orthogonal by Löwdin's method, and our own script averages over energy, so counts and shares are approximate.", "A shell's centre is the mean energy of the middle 80% of its filled states, over all its element's atoms, and its marks are the means around their 10% and 90% points. Its count includes its share of the bonds, so a formally empty shell has one too.", "Energies are from the valence-band top, and states are counted down to −12 eV, or −17 for Rb 4p and Se 4p. A shell may have gaps between its marks, so its centre is a mean and needn't be a level. Weight in a distant band can pull a mark far out, and the centre too.", "The shares of the highest filled and the lowest empty state are means over any states that are degenerate with them. Those within 0.3 eV can differ, since a flatter band nearby can outweigh that state.", "The rest of the states lies in shells that aren't named, such as most elements' outer s, or in no orbital, as between the atoms. Most metals' empty p shells aren't projected on, so their neighbours' counts and shares take in part of that weight.", "These states are calculated without spin–orbit coupling, which would split Rb 4p and Se 4p."], "caution": "The crystal's structure or ground state is in some doubt; see the notes after the results.", "structure": {"origin_choice": 2, "cell": {"a": 6.36, "b": 11.051, "c": 26.861}, "sites": [["Rb", "16g", 0.125, 0.125, 0.5502], ["Pd", "8a", 0.125, 0.125, 0.125], ["Pd", "16g", 0.125, 0.125, 0.3746], ["Se", "32h", 0.1217, 0.2914, 0.0637]], "relaxed_in": "r²SCAN+rVV10", "starting_structure": "a calculated one from the Materials Project"}, "values": {"filled_shells": {"Rb 4p": {"electrons_per_atom": 6.0, "centre_eV": -11.3, "lower_mark_eV": -11.5, "upper_mark_eV": -11.2}, "Pd 4d": {"electrons_per_atom": 9.0, "centre_eV": -2.57, "lower_mark_eV": -4.6, "upper_mark_eV": -0.9}, "Se 4p": {"electrons_per_atom": 4.6, "centre_eV": -2.86, "lower_mark_eV": -4.9, "upper_mark_eV": -0.5}}, "shares_within_0.3_eV_of_the_valence_band_top_percent": {"Se 4p": 59, "Pd 4d": 37, "the rest": 4}, "shares_within_0.3_eV_of_the_conduction_band_bottom_percent": {"Se 4p": 50, "Pd 4d": 34, "the rest": 15}, "shares_of_the_highest_filled_state_percent": {"Se 4p": 76, "Pd 4d": 23, "the rest": 1}, "shares_of_the_lowest_empty_state_percent": {"Se 4p": 46, "Pd 4d": 35, "the rest": 19}}, "ground_state": {"method": "r²SCAN+rVV10", "program": "our DFT code", "energy_above_hull_meV_per_atom": 0, "magnetic_order": "none"}, "notes_on_the_results": {"notes": ["The highest energy at which Rb 4p holds most of the states is −11.16 eV, and the next band begins 5.20 eV above that.", "The remaining notes are on the crystal's structure and ground state.", "At its size, the gap in r²SCAN+rVV10 is typically 20 to 40% too narrow, by our tests, and can be under half the real one."]}, "run_times": {"this_property": ["Our DFT code, r²SCAN+rVV10 single point with density of states (18 atoms, 5×5×5 k-mesh, 11×11×11 k-mesh for the density of states): 1.9 min on 16 vCPUs (AMD EPYC)."]}}